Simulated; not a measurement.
{"formula": "AgAu9In2", "space_group": "P4/mmm", "property": "pair of antisites", "of": {"defect": "Ag and In on each other's sites", "charge": 0}, "method": {"name": "r²SCAN supercell, relaxed in a fixed cell", "program": "dft", "known_error": "It wasn't checked against measurement; in our tests larger cells changed it by up to 0.52 eV, and may change it by more where the two atoms aren't neighbours or leave their sites."}, "notes": ["Two nearby atoms of unlike elements, from among Ag, Au and In, were exchanged in a supercell of 60 atoms that repeats every 9.3 Å, and all atoms were relaxed in the fixed cell.", "An element's sites are numbered in the order in which the structure lists them.", "The values leave out spin–orbit coupling."], "caution": "Some of these results are doubtful; see the notes after them.", "values": {"energy_to_exchange_two_nearby_atoms_eV": -0.13}, "structure": {"cell": {"a": 4.171, "c": 12.465}, "sites": [["Ag", "1a", 0, 0, 0], ["Au", "1c", 0.5, 0.5, 0], ["Au", "2e", 0, 0.5, 0.5], ["Au", "2h", 0.5, 0.5, 0.3324], ["Au", "4i", 0, 0.5, 0.1635], ["In", "2g", 0, 0, 0.3292]], "relaxed_in": "r²SCAN", "starting_structure": "a calculated one from the Alexandria database"}, "ground_state": {"method": "r²SCAN", "program": "dft", "energy_above_hull_meV_per_atom": 16, "magnetic_order": "none"}, "notes_on_the_results": {"notes": ["The cheapest pair is Ag–In (4.10 Å), whose exchange takes −0.13 eV. Since that is below zero, the crystal is lower with some atoms exchanged than in this order.", "The mean distance to the atoms that were nearest to each site goes from 2.93 to 2.94 Å with In on Ag's site (12 Au) and from 2.95 to 2.94 Å with Ag on In's site (12 Au).", "The final run's finer k-points raised the swap's energy by 0.09 eV, which is included. A learned potential (PET-OMat) gave DFT its first guesses, and found no other low minimum by pushing the atoms around this pair, leaving aside any in which it goes back. Also relaxed: Au1–In (5.05 Å), 0.13 eV higher; Au4–In (2.93 Å), 0.23 eV higher; Ag–Au1 (2.95 Å), 0.29 eV higher; Ag–Au4 (2.92 Å), 0.31 eV higher; Ag–Au2 (6.57 Å), 0.34 eV higher; Ag–Au3 (5.09 Å), 0.36 eV higher; Au3–In (2.95 Å), 0.58 eV higher; Au2–In (2.98 Å), 0.63 eV higher. Part of that comparison is only on the relaxation's coarser k-points."]}, "run_times": {"this_property": ["The learned potential PET-OMat, relaxations of a supercell with an antisite pair (60 atoms, 9 defect positions): 36 s on 16 vCPUs (AMD EPYC).", "r²SCAN relaxation in a fixed cell, 10 runs (60 atoms, 18 k-points): from 44 s (3 steps) to 3.3 min (4 steps) on 16 vCPUs, summing to 15 min.", "r²SCAN single point, 21 runs: from 48 s (12 atoms, 800 k-points) to 13 min (60 atoms, 160 k-points) on 16 vCPUs, summing to 69 min.", "r²SCAN single point (12 atoms, 90 k-points): 52 s on 4 vCPUs (Intel Xeon).", "Together these used 23 vCPU-hours.", "Its runs, timed or not, include those on the perfect crystal."]}}